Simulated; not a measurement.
{"step": "cyclo[CCHCHCHCHCH]* + O* → cyclo[CCCHCHCHCH]* + OH*", "face": "Rh(211)", "about": "Part of a network of reactions for the thermal atomic layer deposition of Rh on itself. The slab was cut from the crystal at rev-vdW-DF2's lattice (a = 3.811 Å), and is 8.4 Å thick, with its lowest 50% of atoms held. It has (111) terraces three atoms wide, between (100) steps. In rev-vdW-DF2's tests of this slab with Cl, CO and an adatom, a finer k-mesh than the energies' moved an energy of adsorption by up to 0.02 eV (1.3%), a wider cell (where the site was the same) by 0.006 eV (0.4%), and more held layers by 0.03 eV (1.7%), where the percentages are of those energies' mean size. The clean slab has no moment in rev-vdW-DF2, but r²SCAN+rVV10 has a magnetic state that is 2 meV an atom lower, which isn't used.", "method": "Plane-wave PAW DFT in our DFT code. rev-vdW-DF2 made the structures and vibrations, from starts that learned potentials proposed, and r²SCAN+rVV10, optB88-vdW and RPBE are single points on those structures. optB88-vdW is close kin to rev-vdW-DF2, so their agreement shows little, and RPBE has no dispersion, so it binds large fragments too weakly. A star marks what is adsorbed. Each fragment is alone in its cell on a clean face, where a film that grows is crowded and rough. Energies are electronic, with no zero-point energy unless they say so. The slab is Rh72, with its lowest 36 atoms held, in a cell of 1.07 nm² by 25 Å, with a dipole correction. Its k-mesh is 2×2 shifted for structures and 3×3 for energies, which are extrapolated from a Gaussian smearing of 0.2 eV. Each energy had a search for lower electronic states. rev-vdW-DF2's also tested for a magnet, and the other methods have spin only where it found one. Wavenumbers are with the slab held still, so by the reduced mass the stretch of a bond to one of its atoms is too low, by up to about half where that atom is much the lighter. Reactants and products are each at their lowest found, and apart, from runs that aren't among those timed here. Atoms count as bonded within 1.22 times the sum of their covalent radii plus 0.1 Å, and hollows of different stacking aren't told apart.", "search": "The learned potential PET-MAD began 18 scans and 40 guesses with the bonds half made, and refined the lowest, which it also tried at 24 other places. Another learned potential climbed from 32 copies of the lowest tops. DFT tried 2 of the lowest paths, and a lower one may exist. Moves between sites and conformers are taken to be faster than the step. One calculator jumped between all these structures, which is the likely cause of any warning on its trajectory's energy.", "known_errors": ["Against 15 barriers of small molecules on Ru, Rh, Ir and NiAl, derived from measurements (three are those of functionals that match molecular beams, one of them RPBE), the mean absolute error was 0.41 eV (46% of the mean size) in rev-vdW-DF2, 0.50 (55%) in r²SCAN+rVV10, 0.35 (39%) in optB88-vdW and 0.16 (18%) in RPBE. On average rev-vdW-DF2 put the 7 from the gas 0.56 eV (77%) too low, the 5 splittings on the surface 0.29 eV (31%) too low and the 3 recombinations 0.28 eV (22%) too high. In rev-vdW-DF2, 29 differences between them of over 0.2 eV (0.87 on average) were 58% off, and 86% had the right sign. So rev-vdW-DF2 missed our pass mark (0.2 eV and 25%, with differences under 50% off and 85% right in sign). RPBE met it. Trends between faces are barely tested. No measured case had a halogen, a precursor or a large ligand, or was on Mo or a silicide.", "A random 162 steps were searched again on PET-MAD alone, about three times as hard and from another seed. In rev-vdW-DF2 its top was over 0.1 eV lower (about 14% of a typical barrier) in 24, and that much higher in 11. Only 10 of the lower ones were converged saddles that lead to the products, and those were at most 0.5 eV lower.", "As a test of the program alone, VASP made r²SCAN+rVV10 single points on the same structures for 1099 steps of smaller fragments without spin. Its barriers differed from our DFT code's by a mean 0.004 eV (0.6% of their mean size), and by at most 0.03."], "outcome": "The top is a saddle that was converged on DFT's forces, with a negative curvature along its mode. DFT relaxations from its two sides gave the structures before and after it. Those could stop at 0.05 eV/Å, so either may be a shelf and no true minimum.", "top_above_the_reactants_eV": {"rev-vdW-DF2": 1.25, "r²SCAN+rVV10": 1.43, "optB88-vdW": 1.23, "RPBE": 1.26, "range": "0.20 eV, 15% of their mean size (0.20 eV without RPBE)"}, "reaction_energy_eV": {"rev-vdW-DF2": 0.02, "r²SCAN+rVV10": 0.08, "optB88-vdW": 0.02, "RPBE": -0.11, "range": "0.19 eV, of values near zero (0.06 eV without RPBE)", "signs": "differ, but only by RPBE's"}, "rates": {"about": "By transition-state theory, at kT/h over the highest in free energy of the top and the two sides, with no tunnelling, diffusion or count of equivalent paths. Where two fragments meet, a constant is per site, and is to be multiplied by both coverages. The adsorbate's atoms vibrate harmonically on a rigid slab, with imaginary modes and those under 50 cm⁻¹ raised to that, which understates the entropy of what is loosely bound.", "°C": [200, 300, 400], "forward": {"rev-vdW-DF2_zero_point_change_to_the_top_eV": -0.17, "rev-vdW-DF2_prefactor_over_the_top_at_300_°C_per_s": "4.9e+12", "log10_rate_constant_per_s": {"rev-vdW-DF2": [1.1, 3.2, 4.6], "r²SCAN+rVV10": [-0.9, 1.5, 3.3], "optB88-vdW": [1.3, 3.4, 4.8], "RPBE": [0.9, 3.0, 4.5], "range": [2.2, 1.9, 1.5], "range_without_RPBE": [2.2, 1.9, 1.5]}}, "backward": {"rev-vdW-DF2_zero_point_change_to_the_top_eV": -0.17, "rev-vdW-DF2_prefactor_over_the_top_at_300_°C_per_s": "3.1e+12", "log10_rate_constant_per_s": {"rev-vdW-DF2": [1.2, 3.2, 4.6], "r²SCAN+rVV10": [-0.2, 2.1, 3.6], "optB88-vdW": [1.3, 3.3, 4.7], "RPBE": [-0.4, 1.9, 3.5], "range": [1.7, 1.4, 1.2], "range_without_RPBE": [1.5, 1.2, 1.1]}}}, "in_rev-vdW-DF2": {"apart": {"cyclo[CCHCHCHCHCH]*": "C to 3 Rh; C to 1 Rh (×4); C to 2 Rh", "O*": "O to 2 Rh", "cyclo[CCCHCHCHCH]*": "C to 2 Rh (×2); C to 1 Rh (×4)", "OH*": "O to 2 Rh"}, "along_the_path": {"before": {"eV_against_the_top_on_the_structures_mesh": -0.85, "parting_C10–H11_Å": 1.11, "forming_H11–O12_Å": 2.64, "bonded": "C to 2 Rh; C to 1 Rh (×5); O to 2 Rh"}, "top": {"eV_against_the_top_on_the_structures_mesh": 0.0, "parting_C10–H11_Å": 1.41, "forming_H11–O12_Å": 1.29, "bonded": "C to 2 Rh; C to 1 Rh (×4); O to 2 Rh"}, "after": {"eV_against_the_top_on_the_structures_mesh": -1.12, "parting_C10–H11_Å": 3.39, "forming_H11–O12_Å": 0.98, "bonded": "C to 2 Rh (×2); C to 1 Rh (×3); C to 3 Rh; O to 2 Rh"}}, "at_the_top": {"bonds_to_the_slab_Å": {"C1–Rh(s)": [2.11, 2.17], "C2–Rh(s)": [2.24], "C4–Rh(s)": [2.14], "C6–Rh(s)": [2.28], "C10–Rh(s)": [2.04], "O12–Rh(s)": [1.99, 2.01]}, "own_bonds_Å": {"C1–C2": 1.47, "C2–C4": 1.44, "C4–C6": 1.46, "C6–C8": 1.43, "C1–C10": 1.45, "C8–C10": 1.43}, "bader_charge_e": -0.94, "bader_charges_e": {"C1": -0.19, "C2": -0.08, "C4": -0.08, "C6": -0.09, "C8": -0.04, "C10": -0.24, "O12": -0.84}, "work_function_eV": {"clean": 5.15, "with_it": 4.81}, "d_band_centre_of_the_bonded_atoms_when_clean_eV": -1.71, "largest_move_of_a_slab_atom_Å": 0.25, "wavenumbers_cm-1": "1592i 108 156 212 217 309 317 322 364 415 474 502 571 586 633 718 767 831 856 877 925 936 991 1089 1094 1141 1196 1274 1307 1321 1367 1392 2968 2994 3051 3054", "structure_Å": "C1 0.00 0.00 0.65; C2 -0.46 -1.20 1.36; H3 0.28 -1.96 1.66; C4 -1.77 -1.21 1.96; H5 -2.00 -1.97 2.71; C6 -2.64 -0.05 1.84; H7 -3.51 -0.01 2.52; C8 -2.05 1.18 1.42; H9 -2.60 2.11 1.61; C10 -0.71 1.23 0.96; H11 0.04 2.35 1.38; O12 0.80 3.39 1.47; Rh(s) -0.62 -0.43 -1.38; Rh(s) 1.73 0.37 -0.50; Rh(s) -2.00 -2.19 0.06; Rh(s) -4.06 -0.43 0.10; Rh(s) -0.30 2.16 -0.81; Rh(s) 0.04 4.63 0.09; Rh(s) 2.16 2.98 0.08"}}, "run_times": ["a search for a fragment's poses with the learned potential PET-MAD (83 atoms): 571 s on 16 vCPUs (Intel Xeon).", "a search for a step's saddles with the learned potential PET-MAD (84 atoms): 862 s on 16 vCPUs (Intel Xeon).", "rev-vdW-DF2 search for a saddle and its ends in our DFT code, with the learned potential PET-MAD choosing the steps (84 atoms): 2,243 s on 16 vCPUs (Intel Xeon).", "rev-vdW-DF2 relaxation of a slab in our DFT code (72 atoms): 34 s on 16 vCPUs (AMD EPYC).", "rev-vdW-DF2 single point on a slab in our DFT code, with a search for lower electronic states, 3 runs (72 to 84 atoms): 25 to 580 s each on 16 vCPUs (AMD EPYC, Intel Xeon).", "r²SCAN+rVV10 single point on a slab in our DFT code, with a search for lower electronic states, 2 runs (72 to 84 atoms): 122 to 194 s each on 16 vCPUs (AMD EPYC).", "optB88-vdW single point on a slab in our DFT code, with a search for lower electronic states, 2 runs (72 to 84 atoms): 38 to 97 s each on 16 vCPUs (AMD EPYC, Intel Xeon).", "RPBE single point on a slab in our DFT code, with a search for lower electronic states, 2 runs (72 to 84 atoms): 29 to 63 s each on 16 vCPUs (AMD EPYC, Intel Xeon).", "searches for saddles and their ends with a learned potential, and not DFT (84 atoms): 26 s on one shared H100.", "rev-vdW-DF2 force constants of an adsorbate by finite differences in our DFT code, 2 runs (84 atoms): 876 to 1,162 s each on 16 vCPUs (Intel Xeon)."]}